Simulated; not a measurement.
{"formula": "SrBiAuTe3", "space_group": "P2_1/m", "property": "Mössbauer parameters", "of": {"nucleus": "197Au"}, "method": {"name": "r²SCAN+rVV10", "program": "dft", "known_error": "Those of linear gold(I) were 11 to 38% too small, and those of square-planar gold(III) up to 1.9 mm/s off, most of all where the measured one is near zero."}, "notes": ["Spin–orbit coupling is left out, which can move the gradients at and beside Bi, Au and Te. In our tests it moved some heavy elements' by next to nothing, and Bi's in Bi₂Se₃ by over half.", "The remaining notes are on the crystal's structure and ground state.", "The ground state's two gaps alone don't show whether spin–orbit coupling has inverted the bands.", "Without spin–orbit coupling, the gap in r²SCAN+rVV10 of a compound of Pb, Bi or Po can be far wider than the real one, as it is in PbTe and Bi₂Te₃.", "With spin–orbit coupling a gap in r²SCAN+rVV10 is usually too narrow, unless the bands are inverted, so it needn't be nearer the real one than the gap without."], "structure": {"cell": {"a": 8.918, "b": 4.442, "c": 9.868, "beta": 100.74}, "sites": [["Sr", "2e", 0.1698, 0.25, 0.2656], ["Bi", "2e", 0.6646, 0.25, 0.1517], ["Au", "2e", 0.0693, 0.25, 0.5791], ["Te", "2e", 0.0993, 0.25, 0.8761], ["Te", "2e", 0.5815, 0.25, 0.8338], ["Te", "2e", 0.7414, 0.25, 0.476]], "relaxed_in": "r²SCAN+rVV10", "starting_structure": "a calculated one from the Alexandria database"}, "values": {"sites": {"Au": {"isomer_shift_mm_per_s": null, "quadrupole_splitting_mm_per_s": -0.57, "Vzz_1e21_V_per_m2": -4.95, "asymmetry": 0.74, "Vzz_axis": "along b"}}}, "ground_state": {"method": "r²SCAN+rVV10", "program": "dft", "energy_above_hull_meV_per_atom": 73, "magnetic_order": "none"}, "notes_on_the_results": {"notes": ["The parameters are for atoms at rest. Velocities are for the γ ray of 77.3 keV. The splitting has the sign of eQVzz, for the ground level's tabulated quadrupole moment Q of +547 mb (Stone, IAEA, INDC(NDS)-0833, 2021).", "At Au the isomer shift comes out as −1.05 mm/s.", "By Löwdin's projections in the DFT code, Au's d orbitals hold 9.78 electrons, and dxy + dx²−y² − (dxz + dyz)/2 − dz² is −0.01, with z along the axis of Vzz. These counts move charge from anions to cations, so they compare only between sites with like neighbours, and to about 0.03 electron. A positive imbalance makes Vzz more positive, but uneven p orbitals, which aren't counted, often outweigh it.", "The isomer shift is against a source in Pt, from the density at the nucleus by a straight line that is fitted to the measured shifts of 12 sites. It misses those by nearly a fifth of their range, so the shift isn't given as a value."]}, "run_times": {"this_property": ["r²SCAN+rVV10 single point with electric field gradients (12 atoms, 100 k-points): 28 s on 4 vCPUs (Intel Xeon).", "r²SCAN+rVV10 single point (12 atoms, 100 k-points): 14 s on 16 vCPUs (AMD EPYC).", "Together these used 5.6 vCPU-minutes."]}}